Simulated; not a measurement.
{"formula": "RuPSe", "space_group": "P2_1/c", "property": "surface energy and band edges", "of": {"face": "(0 0 1)", "termination": "P, with Se at 0.40 Å beneath it as cut"}, "method": {"name": "r²SCAN on a slab, with HSE06 for the band edges that are marked so", "program": "dft", "known_error": "In our tests on ten faces, ionisation energies were on average 0.4 eV off in HSE06 and 0.8 in r²SCAN, and up to 1.1 and 1.7 too low (MgO), and seven faces' affinities 0.3 and 0.4 eV off on average, and up to 0.9 and 1.2; the surface energy is untested."}, "notes": ["The band edges given are the crystal's own.", "The surface stress is rough: in our test on one face of a metal, it went from 0.8 to 1.9 N/m with the mesh and the thickness.", "The cut breaks 5.7 Ru–P (2.40 Å), 5.7 Ru–Se (2.43 Å) and 2.8 Ru–Ru (2.99 Å) bonds per nm², for the two new faces together.", "The slab is bare and stoichiometric. A learned potential (PET-OMat) chose its cut and starting positions, from which r²SCAN relaxed it, with its middle held. A reconstruction may have been missed."], "caution": "Some of these results are doubtful; see the notes after them.", "structure": {"cell": {"a": 5.937, "b": 5.948, "c": 6.016, "beta": 112.01}, "sites": [["Ru", "4e", 0.2355, 0.0098, 0.2102], ["P", "4e", 0.3553, 0.1282, 0.6203], ["Se", "4e", 0.1657, 0.6234, 0.308]], "relaxed_in": "r²SCAN", "starting_structure": "a calculated one from the Materials Project", "slab": {"atoms": 36, "thickness_A": 16.7, "surface_cell": {"a": 5.95, "b": 5.94, "gamma": 90.0}}}, "values": {"surface_energy_J_per_m2": 0.87, "ionisation_energy_eV": 5.29, "electron_affinity_eV": 4.96, "ionisation_energy_hse06_eV": 5.65, "electron_affinity_hse06_eV": 4.83, "work_function_eV": 4.96, "gap_at_face_eV": 0.0, "tensile_surface_stress_averaged_over_directions_N_per_m": -1.5, "outer_atoms_move_out_from_slab_middle_A": {"P": -0.41}}, "ground_state": {"method": "r²SCAN", "program": "dft", "energy_above_hull_meV_per_atom": 157, "magnetic_order": "none"}, "notes_on_the_results": {"notes": ["The surface energy isn't converged with thickness: a thinner slab gives 0.97 J/m².", "The face has states of its own at the Fermi level. Moments or a larger reconstruction could open a gap and lower the energy.", "The band edges in HSE06 rest on its gap for the crystal, of 0.82 eV. In our tests on eight semiconductors of Ru or Ir, HSE06's gaps were 0.3 eV wider than measured on average, and r²SCAN's were the nearer in six.", "HSE06 was run on a mesh that is coarse for a slab with no gap, so its band edges are less sure.", "The surface stress isn't converged with thickness: a thinner slab gives -0.7 N/m.", "The remaining notes are on the crystal's structure and ground state.", "The crystal lies 157 meV per atom above another structure of this formula, one from our own calculations in space group P2_1/c too but with its atoms arranged differently.", "In r²SCAN, a gap as narrow as this crystal's is often half the real one, or less."]}, "run_times": {"this_property": ["The learned potential PET-OMat, first guess at the structure, which DFT may not use (12 atoms): 9 s on 4 vCPUs (AMD EPYC).", "The learned potential PET-OMat, screening and relaxations of candidate slabs, 3 runs (at most 128 atoms): from 45 s (1 face) to 6.4 min (14 faces) on 16 vCPUs (AMD EPYC), summing to 8.0 min.", "r²SCAN relaxation in a fixed cell, 8 runs (cell with vacuum): from 19 s (24 atoms, 16 k-points, 6 steps) to 79 s (36 atoms, 49 k-points, 8 steps) on 16 vCPUs (AMD EPYC), summing to 4.7 min.", "r²SCAN single point, 8 runs: from 11 s (24 atoms, 16 k-points, cell with vacuum) to 63 s (36 atoms, 100 k-points, cell with vacuum) on 16 vCPUs (AMD EPYC), summing to 4.2 min.", "r²SCAN single point, 4 runs: from 16 s (12 atoms, 150 k-points) to 52 s (24 atoms, 25 k-points, cell with vacuum) on 4 vCPUs (AMD EPYC), summing to 2.0 min.", "HSE06 single point with band energies (12 atoms, 80 k-points, bands at 3 k-points): 24 s on 16 vCPUs (AMD EPYC).", "HSE06 single point, 4 runs: from 24 s (12 atoms, 80 k-points) to 89 s (24 atoms, 16 k-points, cell with vacuum) on 16 vCPUs (AMD EPYC), summing to 4.0 min.", "r²SCAN single point with band energies, 2 runs (12 atoms, bands at 1 k-point): 12 s (80 k-points) and 13 s (96 k-points) on 4 vCPUs (AMD EPYC).", "r²SCAN single point with band energies (36 atoms, 25 k-points, bands at 29 k-points, cell with vacuum): 57 s on 16 vCPUs (AMD EPYC).", "Together these used 6.1 vCPU-hours.", "These runs were for 3 cuts of its faces together."]}}